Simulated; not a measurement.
{"material": "Pm-3m YbIn(110) on Pm-3m LaZn(110)", "family": "joints between two conductors", "design": {"substrate": "LaZn", "film": "YbIn", "fit": 1}, "method": "One abrupt interface between two stoichiometric slabs in vacuum, at 0 K, with the film strained to the substrate. Indices are on the axes of each space group's standard setting. Each crystal was relaxed beforehand in r²SCAN+rVV10 in VASP. The learned potential PET-MAD ranked its faces and endings, and with D3 chose the arrangement, and but for magnetic metals and some other magnets set the film's thinning and inner displacements and each slab's far face, which DFT holds as they are. r²SCAN+rVV10 in our DFT code (PAW, 480 eV, dipole correction) relaxed up to 6 Å on each side of the interface, and the same atoms of each slab alone, for up to three pairs of endings. The values are those of the pair with the highest work of separation less the cost of its two cuts, which is the potential's less what the bare slabs gain in DFT.", "check_against_measurements": {"summary": "The works were compared with published values for 30 pairs. The 6 pairs of solid elements, whose values rest on estimated surface energies, were 0.27 J/m² off (root mean square), but the 24 of a metal on a carbide, nitride or boride, mostly measured as liquid drops and then raised by 28% (the median by which the solid metals' calculated surface energies exceed their liquids' measured surface tensions), were 1.3 J/m² too high on average, and their differences hardly beat predicting none (1.15 against 1.26 J/m²). The work functions of 41 faces, nearly all of elements, were 0.31 eV off, and 0.11 eV too low on average. Works between other compounds, and the distance, are unchecked. About a fifth of the library was added after this comparison: most of its magnets, ordered alloys and semimetals, every crystal of over 24 atoms, and those with Pr, Nd or a noble gas.", "properties": {"work of separation": {"bar": "missed, with an error in a change of 1.18 J/m², against a bar of 0.45 and 1.44 for predicting no change", "least_change_taken_as_resolved": "1.45 J/m²"}, "contact potential": {"bar": "missed, with an error in a change of 0.41 eV, against a bar of 0.30 and 0.82 for predicting no change", "least_change_taken_as_resolved": "0.45 eV"}}}, "warnings": ["Nothing tests how far the two crystals would react in time, or whether this interface could be grown. Other faces, endings or oxygen contents can give very different values."], "substrate": {"formula": "LaZn", "space_group": "Pm-3m", "lattice_lengths_A": [3.736, 3.736, 3.736], "face": "(110)", "cells_in_the_ending": 1, "outer_planes_before_relaxing": "LaZn, LaZn at 2.6 Å", "on_the_relaxed_bare_face": "each element's outermost atom lies at a depth of 0.0 Å for La and 0.0 Å for Zn", "bare_work_function_eV": 3.25}, "film": {"formula": "YbIn", "space_group": "Pm-3m", "lattice_lengths_A": [3.741, 3.741, 3.741], "face": "(110)", "cells_in_the_ending": 1, "outer_planes_before_relaxing": "YbIn, YbIn at 2.6 Å", "on_the_relaxed_bare_face": "each element's outermost atom lies at a depth of 0.0 Å for Yb and 0.0 Å for In", "note": "The lattice lengths are the unstrained crystal's, and the bare levels the strained film's.", "bare_work_function_eV": 3.69}, "fit": "1 cell of YbIn(110) on 1 of LaZn(110), with [001] along [001], in 19.7 Å² and 20 atoms; the film is strained by −0.1% and −0.1% in the plane and +0.2% along its normal", "values": {"work_of_separation_J_per_m2": 1.99, "shortest_distance_across_A": 3.18, "contact_potential_eV": 0.44}, "standard_errors": {}, "definitions": {"work_of_separation_J_per_m2": "The energy to part the interface into two relaxed slabs, with the film still strained.", "shortest_distance_across_A": "The shortest distance between an atom of the substrate and one of the film.", "contact_potential_eV": "The film's work function less the substrate's, on the bare faces that join."}, "search": ["the learned potential PET-MAD, with D3's dispersion, relaxed 32 placings, and has a work of separation of 1.84 J/m² for this one", "LaZn ends, before relaxing and in one cell of its face, in LaZn, LaZn at 2.6 Å", "YbIn ends, before relaxing and in one cell of its face, in YbIn, YbIn at 2.6 Å", "the potential has no spin, and was given Ca in place of Yb"], "other_endings": [], "bonding": "shortest distance across 3.18 Å (Yb–Zn, the film's atom first); contacts within 1.17 times their covalent radii and 0.7 Å of both atoms' shortest: Yb–Zn 10.1 per nm² at 3.18–3.19 Å, In–La 10.1 per nm² at 3.39 Å, Yb–La 10.1 per nm² at 3.72–3.74 Å", "structure": {"cell_A": [[3.736, 0.0, 0.0], [0.0, 5.284, 0.0], [0.0, 0.0, 38.4]], "symbols": "La Zn La Zn La Zn La Zn La Zn Yb In Yb In Yb In Yb In Yb In", "substrate_atoms": 10, "positions_from_the_learned_potential_A": [[3.74, 5.27, 7.06], [1.87, 2.63, 7.2], [0.0, 2.64, 9.75], [1.87, 0.0, 9.57], [0.0, 0.0, 12.3], [1.87, 2.64, 12.3], [3.73, 2.6, 14.92], [1.87, 5.22, 14.86], [3.72, 5.27, 17.48], [1.85, 2.63, 17.56], [3.72, 2.62, 31.34], [1.85, 5.26, 30.95], [3.72, 5.26, 28.27], [1.85, 2.61, 28.59], [3.72, 2.61, 25.64], [1.85, 5.25, 25.64], [3.72, 0.01, 22.94], [1.85, 2.66, 22.91], [3.71, 2.62, 20.19], [1.85, 5.25, 20.25]], "relaxed_positions_A": [[3.74, 5.27, 7.06], [1.87, 2.63, 7.2], [0.0, 2.64, 9.75], [1.87, 0.0, 9.57], [0.0, 0.0, 12.3], [1.87, 2.64, 12.3], [3.73, 2.62, 14.94], [1.86, 5.25, 14.92], [3.73, 5.27, 17.54], [1.86, 2.63, 17.59], [3.72, 2.63, 31.34], [1.85, 5.28, 30.96], [3.72, 5.27, 28.28], [1.86, 2.63, 28.59], [3.72, 2.63, 25.65], [1.86, 5.27, 25.65], [3.72, 0.0, 22.99], [1.86, 2.64, 22.92], [3.73, 2.62, 20.17], [1.86, 5.26, 20.37]], "largest_force_eV_per_A": 0.015}, "run_times": ["structure search with the learned potential PET-MAD and D3 (20 atoms): 62 s on 16 vCPUs (AMD EPYC).", "r²SCAN+rVV10 relaxation of a slab in our DFT code, 2 runs (10 to 20 atoms): 90 to 146 s each on 16 vCPUs (AMD EPYC).", "r²SCAN+rVV10 single point of a slab in our DFT code, 2 runs (10 to 20 atoms): 73 to 469 s each on 16 vCPUs (AMD EPYC, Intel Xeon).", "r²SCAN+rVV10 relaxation of a slab in our DFT code (10 atoms): 36 s on 16 vCPUs (AMD EPYC).", "r²SCAN+rVV10 single point of a slab in our DFT code (10 atoms): 17 s on 16 vCPUs (AMD EPYC)."]}